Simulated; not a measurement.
{"formula": "Zr3S4", "space_group": "Cmmm", "property": "electric field gradients and quadrupole couplings", "method": {"name": "r²SCAN", "program": "dft", "known_error": "In our tests on 74 crystals, 83 quadrupole couplings of various elements lay typically 10% from the measured ones, and within 25% four times in five, though small ones can be far off."}, "notes": ["The gradients are for atoms at rest. Vzz is the tensor's principal value of largest size. A coupling is the size of eQVzz/h, for the isotope's tabulated quadrupole moment Q (Stone, IAEA, INDC(NDS)-0833, 2021). A site's number counts its element's sites in the structure's order."], "caution": "Some of these results are doubtful; see the notes after them.", "structure": {"cell": {"a": 7.351, "b": 10.202, "c": 3.675}, "sites": [["Zr", "2a", 0, 0, 0], ["Zr", "4f", 0.25, 0.25, 0.5], ["S", "4h", 0.2528, 0, 0.5], ["S", "4i", 0, 0.26, 0]], "relaxed_in": "r²SCAN", "starting_structure": "a calculated one from the Materials Project"}, "values": {"sites": {"Zr1": {"Vzz_1e21_V_per_m2": -0.62, "asymmetry": 0.64, "isotope": "91Zr", "quadrupole_coupling_size_MHz": 2.63, "highest_NQR_line_MHz": 0.738}, "Zr2": {"Vzz_1e21_V_per_m2": -4.36, "asymmetry": 0.2, "isotope": "91Zr", "quadrupole_coupling_size_MHz": 18.6, "highest_NQR_line_MHz": 5.52}, "S1": {"Vzz_1e21_V_per_m2": -0.26, "asymmetry": 0.83, "Vzz_axis": "along b (towards a neighbouring Zr)", "isotope": "33S", "quadrupole_coupling_size_MHz": 0.43, "highest_NQR_line_MHz": 0.238}, "S2": {"Vzz_1e21_V_per_m2": -0.79, "asymmetry": 0.03, "Vzz_axis": "along b (towards a neighbouring Zr)", "isotope": "33S", "quadrupole_coupling_size_MHz": 1.32, "highest_NQR_line_MHz": 0.661}}}, "ground_state": {"method": "r²SCAN", "program": "dft", "energy_above_hull_meV_per_atom": 54, "magnetic_order": "none"}, "notes_on_the_results": {"notes": ["At S2, a coarser mesh of k-points changes the gradient by 7%.", "By Löwdin's projections, S1's p orbital along the axis of Vzz holds 1.54 electrons, and the two across it 1.56 each on average; S2's p orbital along the axis of Vzz holds 1.56 electrons, and the two across it 1.53 each on average. These counts move charge from anions to cations, so they compare only between sites with like neighbours, and to about 0.03 electron. In our tests an imbalance of under 0.2 electron followed the gradient poorly.", "At Zr1 and Zr2, a coarser mesh of k-points may change the gradient by up to a quarter, or by 0.04 × 10²¹ V/m² where it is small.", "Where the asymmetry is near 1, Vzz's sign and axis say little.", "The remaining notes are on the crystal's structure and ground state.", "Another structure of this formula, one from the Materials Project in space group P-1, lies 19 meV per atom below the crystal."]}, "run_times": {"this_property": ["r²SCAN single point with electric field gradients, 2 runs (7 atoms): 8 s (1,400 k-points) and 11 s (2,662 k-points) on 16 vCPUs (AMD EPYC).", "r²SCAN single point (7 atoms, 672 k-points): 16 s on 4 vCPUs (AMD EPYC).", "Together these used 6.1 vCPU-minutes."]}}